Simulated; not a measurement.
{"formula": "Ag3FeF8", "space_group": "P1", "property": "altermagnetism and spin splitting", "method": {"name": "r²SCAN+U (U = 2.5 eV on Fe)", "program": "dft", "known_error": "Its classing of a given order agreed with a second analysis for all 137 antiferromagnets in our tests, so it is as sure as the calculated order and structure."}, "notes": ["These values belong to the calculated collinear order, which may well not be the real one, and another order would have others.", "The remaining notes are on the crystal's structure and ground state.", "r²SCAN+U can choose the wrong magnetic order, or give one to a crystal that really has none."], "caution": "The crystal's structure or ground state is in some doubt; see the notes after the results.", "structure": {"cell": {"a": 5.53, "b": 6.031, "c": 6.608, "alpha": 88.99, "beta": 88.49, "gamma": 63.61}, "sites": [["Ag", "1a", 0, 0, 0], ["Ag", "1a", 0.003, 0.5035, 0.7451], ["Ag", "1a", 0.4952, 0.5017, 0.249], ["Fe", "1a", 0.9907, 0.0208, 0.4945], ["F", "1a", 0.1893, 0.6534, 0.4885], ["F", "1a", 0.2036, 0.6107, 0.0086], ["F", "1a", 0.2179, 0.0035, 0.2579], ["F", "1a", 0.2178, 0.0691, 0.6812], ["F", "1a", 0.7247, 0.0382, 0.3136], ["F", "1a", 0.7915, 0.3921, 0.0033], ["F", "1a", 0.7941, 0.3898, 0.4868], ["F", "1a", 0.8051, 0.9677, 0.7354]], "relaxed_in": "r²SCAN+U (U = 2.5 eV on Fe)", "starting_structure": "a calculated one from the Alexandria database"}, "values": {"is_altermagnet": false, "largest_spin_moment_within_a_sphere_μB": 4.02}, "ground_state": {"method": "r²SCAN+U", "program": "dft", "energy_above_hull_meV_per_atom": 71, "magnetic_order": "antiferromagnetic", "kind_of_order_is_decided_in_this_method": false}, "notes_on_the_results": {"notes": ["In the calculated order, spins are opposed in all of the Ag1–Fe pairs at 3.27 Å and in all at 3.34 Å. An element's sites are numbered as they come in the structure. The real crystal's pattern can be another.", "It isn't an altermagnet, since a translation takes one spin's atoms to the other's, which makes the two spins' bands the same at every k-point. None of the orders that were searched is one.", "The remaining notes are on the crystal's structure and ground state.", "The crystal's relaxation began in space group C222 with 12 atoms in the primitive cell, and didn't keep that symmetry.", "The magnetic order is undecided, since the lowest states are too close to rank with confidence.", "The crystal has moments on Ag, which has no U, and in our tests on such compounds so narrow a gap in r²SCAN+U was typically a seventh of HSE06's."]}}